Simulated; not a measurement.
{"formula": "Pd2InF8", "space_group": "C2/m", "property": "altermagnetism and spin splitting", "method": {"name": "r²SCAN+rVV10", "program": "dft", "known_error": "Its classing of a given order agreed with a second analysis for all 137 antiferromagnets in our tests, so it is as sure as the calculated order and structure."}, "notes": ["These values belong to the calculated collinear order, which may well not be the real one, and another order would have others.", "The remaining notes are on the crystal's structure and ground state.", "Without a U, r²SCAN+rVV10 can turn an insulating oxide or halide with moments into a metal.", "r²SCAN+rVV10 can give a metal moments that are too large, or that the real one lacks, and can choose the wrong order."], "structure": {"cell": {"a": 8.987, "b": 6.811, "c": 4.84, "beta": 99.92}, "sites": [["Pd", "4i", 0.3722, 0, 0.7388], ["In", "2a", 0, 0, 0], ["F", "4i", 0.1511, 0, 0.726], ["F", "4i", 0.4103, 0, 0.2507], ["F", "8j", 0.129, 0.2101, 0.2479]], "relaxed_in": "r²SCAN+rVV10", "starting_structure": "a calculated one from the Alexandria database"}, "values": {"is_altermagnet": false, "largest_spin_moment_within_a_sphere_μB": 0.3}, "ground_state": {"method": "r²SCAN+rVV10", "program": "dft", "energy_above_hull_meV_per_atom": 85, "magnetic_order": "antiferromagnetic"}, "notes_on_the_results": {"notes": ["In the calculated order, spins are opposed in all of the Pd–Pd pairs at 3.11 Å and in all at 3.53 Å. The real crystal's pattern can be another.", "It isn't an altermagnet, since a translation takes one spin's atoms to the other's, which makes the two spins' bands the same at every k-point. None of the orders that were searched is one."]}}